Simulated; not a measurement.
{"molecule": "c-C4H6F2", "what": "How 1,1-difluorocyclobutane ionises, takes up an electron and breaks into ions, in the gas", "formula": "C4H6F2", "smiles": "FC1(F)CCC1", "about": "Each species is calculated as one molecule in vacuum, in its lowest form found. Molecules are chosen to fill series, and some have never been made.", "series": ["The ions of fluorocyclobutanes, in the gas", "Ions by the loss of F from fluorocyclobutanes, in the gas", "Ions by the loss of H from fluorocyclobutanes, in the gas"], "method": {"program": "PySCF 2.15.1, with density fitting. Our own code converges most of its orbitals, by direct minimisation, moves the atoms, and does some of its sums in a faster order.", "structures": "Relaxed in ωB97X-D3(BJ) and def2-TZVP (def2-SVP on C and H past 12 atoms), with core potentials beyond Kr, and with diffuse s and p functions for an anion. Differences of its forces gave the harmonic vibrations. Hirshfeld's charges and spins rest on spherical, spin-restricted Hartree–Fock atoms in their ground configurations, with fractional fillings.", "search": "A neutral's shapes, conformers and spins were searched with the learned potential OrbMol-v2, and then with DFT. Each ion was relaxed in its likely spins, first in def2-SVP, from the neutral's structure, from forms that the potential proposed and, with up to 8 atoms, from stretched and bent ones. It's the lowest form that any start reached, even if its bonds changed. Other isomers weren't searched for, and may lie lower.", "energies": "Differences of single points on those structures, with all electrons and scalar relativity (X2C), in x2c-TZVPPall with diffuse s, p and d functions (on H, x2c-TZVPall with a diffuse s). Each electronic state is the lowest found in ωB97X-D3(BJ), and the other methods start from it. Open shells are unrestricted, and so is a singlet where that was found to lower it. The main method is ωB97M-V, whose VV10 term is added after convergence, and B2GP-PLYP is a double hybrid. Each species has the spin that is lowest in ωB97M-V, unless all three other functionals put another lower. PBE0, and r²SCAN more so, tend to spread a hole or an extra electron too widely, which makes such ions too stable. An anion counts only if it holds its electron, in ωB97M-V and at its own structure, since the energy of one that doesn't depends on the basis.", "CCSD(T)": "On BHandHLYP's determinant of the same state, in x2c-QZVPPall with diffuse s to f functions (on H, x2c-TZVPPall with diffuse s and p). The empty orbitals are cut to the natural ones with fillings over about 10⁻⁴, and MP2 adds the rest. The valence is correlated, with the outer core of groups 1 to 12 and the filled d shell of groups 13 and 14. It isn't extrapolated to a complete basis.", "shared_terms": "Every method's value includes the same spin–orbit shift, from two-component X2C with Boettger's screening, in a split-valence basis, with 30% exact and 70% non-collinear Slater exchange, whose spin part is scaled where a transition metal's spin would otherwise change. In tests that scaling itself lowered a state by up to 0.14 eV (2% of an ionisation energy), and which states had it isn't recorded. The shift can also miss much of a degenerate level's lowering, which matters most in small radicals of heavy metals. Adiabatic values and thresholds are for 0 K, with the same unscaled zero-point energies. Vertical ones have none. An affinity is positive where the anion lies below the neutral."}, "checks_against_measurements": ["On 58 measured vertical ionisation energies of main-group molecules (all closed-shell, and mostly halides, hydrides and organics), ωB97M-V is off by a mean of 0.14 eV (1.3%), which passes the limit of 3% that was set beforehand, as do its trends. Its mean signed error is -0.7%, and its largest is 0.64 eV. Its differences between related molecules are 8% off, and 123 of the 123 that are clearly not zero have the right sign. The other methods' mean errors are PBE0-D3(BJ) 2.6% on 58, r²SCAN-D4 3.9% on 58, B2GP-PLYP-D3(BJ) 1.5% on 58, CCSD(T) 0.8% on 57.", "On 34 measured adiabatic ionisation energies of main-group molecules (mostly small hydrides, halides and alkyls, and none of Ga, In, Sn or Zn), ωB97M-V is off by a mean of 0.16 eV (1.6%), which passes the limit of 3% that was set beforehand, as do its trends. Its mean signed error is -1.5%, and its largest is 0.49 eV. Its differences between related molecules are 6% off, and 62 of the 63 that are clearly not zero have the right sign. The other methods' mean errors are PBE0-D3(BJ) 2.0% on 52, r²SCAN-D4 2.6% on 52, B2GP-PLYP-D3(BJ) 1.4% on 52, CCSD(T) 0.7% on 52. Cases that ωB97M-V was probably fitted to don't count for it.", "On 16 measured thresholds of dissociative ionisation (of halomethanes, three hydrides and three carbonyls), ωB97M-V is off by a mean of 0.25 eV (2.1%), which passes the limit of 3% that was set beforehand, as do its trends. Its mean signed error is -2.1%, and its largest is 0.86 eV. Its differences between related molecules are 8% off, and 20 of the 21 that are clearly not zero have the right sign. The other methods' mean errors are PBE0-D3(BJ) 0.8% on 16, r²SCAN-D4 2.1% on 16, B2GP-PLYP-D3(BJ) 4.0% on 16, CCSD(T) 1.0% on 14.", "Vertical affinities and the other thresholds have no check of their own."], "check_of_the_search": "120 of these molecules, of up to 25 atoms, were drawn at random and calculated again from other starts, with twice the search. Of 63 main-group ones, 59 kept their ionisation energies and adiabatic affinity within 0.05 eV (about 0.5% of an ionisation energy), and in 1 a value changed by over 0.2 eV or only one search found the ion. Of 57 with a transition metal, 54 kept their ionisation energies and adiabatic affinity within 0.05 eV (about 0.5% of an ionisation energy), and in none a value changed by over 0.2 eV or only one search found the ion.", "check_in_a_second_code": "Psi4 1.11 repeated ωB97M-V's single points for 56 small molecules drawn at random, from its own first guess and with no search for the electronic state. Of 99 adiabatic ionisation energies and affinities, 88 agree within 0.02 eV (about 0.2% of an ionisation energy, or 1% of an affinity), and 9 differ by over 0.1 eV. In 8 of those Psi4's total energies are the higher, as they would be if it stopped in a higher state. The median difference is 0.3 meV. ", "ionisation": {"vertical_ionisation_energy": {"eV": {"ωB97M-V": 11.3, "PBE0-D3(BJ)": 11.13, "r²SCAN-D4": 10.85, "B2GP-PLYP-D3(BJ)": 11.38, "CCSD(T)": 11.56}, "agreement": "They agree on its sign, and span 0.71 eV (6% of ωB97M-V's).", "of_which_eV": {"spin–orbit": 0.0}}, "adiabatic_ionisation_energy": {"eV": {"ωB97M-V": 10.11, "PBE0-D3(BJ)": 9.98, "r²SCAN-D4": 9.79, "B2GP-PLYP-D3(BJ)": 10.14, "CCSD(T)": 10.28}, "agreement": "They agree on its sign, and span 0.49 eV (5% of ωB97M-V's).", "of_which_eV": {"zero-point": -0.07, "spin–orbit": 0.0}}, "the_ion's_relaxation_from_the_neutral's_structure_in_ωB97M-V_eV": -1.12, "the_orbital_that_is_emptied_in_ωB97M-V": {"percent_on": {"C 2p": 59, "F 2p": 26, "H 1s": 10}, "rms_radius_Å": 1.6, "without_that_electron_it_is_a": "doublet"}}, "attachment": {"notes": ["At the neutral's structure, c-C4H6F2⁻ isn't bound in these calculations, so no vertical affinity is given.", "No form of c-C4H6F2⁻ was found that holds its electron and lies less than 1 eV above c-C4H6F2, in ωB97X-D3(BJ) and without zero-point energy.", "With its dipole of 2.5 D in ωB97M-V, the neutral may hold an electron very weakly at its own structure, farther out than these bases reach."]}, "breaking": {"a_threshold_is": "The least energy that an electron has to bring, for two parts at rest in their lowest forms. An ion can appear later than that, since no barrier or rate of breaking is calculated, and attachment happens only at the molecule's resonances, which aren't calculated either. A negative threshold means that the step gives out energy. To break a bond into neutrals or an ion pair, an electron usually has to excite the molecule first, which can take several eV more than the energy given. Only the breaks that are listed were calculated, and another, such as one within a ligand or the loss of H2 or HX, may need less.", "breaks": [{"parts": [{"species": "C4H6F (SMILES F[C]1CCC1)", "spins": {"C4H6F (SMILES F[C]1CCC1)": "doublet", "C4H6F⁺ (from the SMILES F[C]1CCC1)": "singlet", "C4H6F⁻ (from the SMILES F[C]1CCC1)": "singlet"}, "in_ωB97M-V_eV": {"adiabatic ionisation energy": 6.98, "adiabatic electron affinity": 0.37}}, {"species": "F", "name": "fluorine atom", "spins": {"F": "doublet", "F⁺": "triplet", "F⁻": "singlet"}, "in_ωB97M-V_eV": {"adiabatic ionisation energy": 17.43, "adiabatic electron affinity": 3.34}}], "thresholds": [{"bond dissociation energy at 0 K": "c-C4H6F2 → C4H6F (SMILES F[C]1CCC1) + F", "eV": {"ωB97M-V": 5.27, "PBE0-D3(BJ)": 5.07, "r²SCAN-D4": 5.07, "B2GP-PLYP-D3(BJ)": 5.14, "CCSD(T)": 5.24}, "agreement": "They agree on its sign, and span 0.20 eV (4% of ωB97M-V's).", "of_which_eV": {"zero-point": -0.15, "spin–orbit": 0.0}}, {"dissociative ionisation": "e⁻ + c-C4H6F2 → C4H6F⁺ (from the SMILES F[C]1CCC1) + F + 2 e⁻", "eV": {"ωB97M-V": 12.25, "PBE0-D3(BJ)": 12.18, "r²SCAN-D4": 12.17, "B2GP-PLYP-D3(BJ)": 12.19, "CCSD(T)": 12.32}, "agreement": "They agree on its sign, and span 0.15 eV (1% of ωB97M-V's).", "of_which_eV": {"zero-point": -0.12, "spin–orbit": 0.0}, "dissociation_energy_of_c-C4H6F2⁺_into_these_in_ωB97M-V_eV": 2.14}, {"dissociative ionisation": "e⁻ + c-C4H6F2 → C4H6F (SMILES F[C]1CCC1) + F⁺ + 2 e⁻", "eV": {"ωB97M-V": 22.7, "PBE0-D3(BJ)": 22.5, "r²SCAN-D4": 22.59, "B2GP-PLYP-D3(BJ)": 22.51, "CCSD(T)": 22.56}, "agreement": "They agree on its sign, and span 0.20 eV (1% of ωB97M-V's).", "of_which_eV": {"zero-point": -0.15, "spin–orbit": 0.0}, "dissociation_energy_of_c-C4H6F2⁺_into_these_in_ωB97M-V_eV": 12.59}, {"dissociative attachment": "e⁻ + c-C4H6F2 → C4H6F⁻ (from the SMILES F[C]1CCC1) + F", "eV": {"ωB97M-V": 4.91, "PBE0-D3(BJ)": 4.92, "r²SCAN-D4": 4.91, "B2GP-PLYP-D3(BJ)": 4.87, "CCSD(T)": 4.84}, "agreement": "They agree on its sign, and span 0.08 eV (2% of ωB97M-V's).", "of_which_eV": {"zero-point": -0.22, "spin–orbit": 0.0}}, {"dissociative attachment": "e⁻ + c-C4H6F2 → C4H6F (SMILES F[C]1CCC1) + F⁻", "eV": {"ωB97M-V": 1.94, "PBE0-D3(BJ)": 1.85, "r²SCAN-D4": 1.78, "B2GP-PLYP-D3(BJ)": 1.79, "CCSD(T)": 1.9}, "agreement": "They agree on its sign, and span 0.16 eV (8% of ωB97M-V's).", "of_which_eV": {"zero-point": -0.15, "spin–orbit": 0.0}}, {"ion pair": "e⁻ + c-C4H6F2 → C4H6F⁺ (from the SMILES F[C]1CCC1) + F⁻ + e⁻", "eV": {"ωB97M-V": 8.92, "PBE0-D3(BJ)": 8.96, "r²SCAN-D4": 8.88, "B2GP-PLYP-D3(BJ)": 8.84, "CCSD(T)": 8.98}, "agreement": "They agree on its sign, and span 0.14 eV (2% of ωB97M-V's).", "of_which_eV": {"zero-point": -0.12, "spin–orbit": 0.0}}]}, {"parts": [{"species": "C4H5F2 (SMILES FC1(F)[CH]CC1)", "spins": {"C4H5F2 (SMILES FC1(F)[CH]CC1)": "doublet", "C4H5F2⁺ (from the SMILES FC1(F)[CH]CC1)": "singlet", "C4H5F2⁻ (from the SMILES FC1(F)[CH]CC1)": "singlet"}, "in_ωB97M-V_eV": {"adiabatic ionisation energy, to C4H5F2⁺ (from the SMILES FC1(F)[CH]CC1) (rearranged)": 7.05, "adiabatic electron affinity": 1.09}, "notes": ["C4H5F2⁺ (from the SMILES FC1(F)[CH]CC1) has 1 stretched or broken C–C bond (2.53 Å)."]}, {"species": "H", "name": "hydrogen atom", "spins": {"H": "doublet", "H⁺": "singlet", "H⁻": "singlet"}, "in_ωB97M-V_eV": {"adiabatic ionisation energy": 13.45, "adiabatic electron affinity": 0.76}}], "thresholds": [{"bond dissociation energy at 0 K": "c-C4H6F2 → C4H5F2 (SMILES FC1(F)[CH]CC1) + H", "eV": {"ωB97M-V": 4.29, "PBE0-D3(BJ)": 4.12, "r²SCAN-D4": 4.05, "B2GP-PLYP-D3(BJ)": 4.22, "CCSD(T)": 4.32}, "agreement": "They agree on its sign, and span 0.27 eV (6% of ωB97M-V's).", "of_which_eV": {"zero-point": -0.4, "spin–orbit": 0.0}}, {"dissociative ionisation": "e⁻ + c-C4H6F2 → C4H5F2⁺ (from the SMILES FC1(F)[CH]CC1) (rearranged) + H + 2 e⁻", "eV": {"ωB97M-V": 11.34, "PBE0-D3(BJ)": 11.24, "r²SCAN-D4": 11.12, "B2GP-PLYP-D3(BJ)": 11.28, "CCSD(T)": 11.49}, "agreement": "They agree on its sign, and span 0.37 eV (3% of ωB97M-V's).", "of_which_eV": {"zero-point": -0.31, "spin–orbit": 0.0}, "dissociation_energy_of_c-C4H6F2⁺_into_these_in_ωB97M-V_eV": 1.23}, {"dissociative ionisation": "e⁻ + c-C4H6F2 → C4H5F2 (SMILES FC1(F)[CH]CC1) + H⁺ + 2 e⁻", "eV": {"ωB97M-V": 17.74, "PBE0-D3(BJ)": 17.76, "r²SCAN-D4": 17.65, "B2GP-PLYP-D3(BJ)": 17.8, "CCSD(T)": 17.92}, "agreement": "They agree on its sign, and span 0.27 eV (2% of ωB97M-V's).", "of_which_eV": {"zero-point": -0.4, "spin–orbit": 0.0}, "dissociation_energy_of_c-C4H6F2⁺_into_these_in_ωB97M-V_eV": 7.63}, {"dissociative attachment": "e⁻ + c-C4H6F2 → C4H5F2⁻ (from the SMILES FC1(F)[CH]CC1) + H", "eV": {"ωB97M-V": 3.21, "PBE0-D3(BJ)": 3.18, "r²SCAN-D4": 3.12, "B2GP-PLYP-D3(BJ)": 3.19, "CCSD(T)": 3.24}, "agreement": "They agree on its sign, and span 0.12 eV (4% of ωB97M-V's).", "of_which_eV": {"zero-point": -0.46, "spin–orbit": 0.0}}, {"dissociative attachment": "e⁻ + c-C4H6F2 → C4H5F2 (SMILES FC1(F)[CH]CC1) + H⁻", "eV": {"ωB97M-V": 3.53, "PBE0-D3(BJ)": 3.54, "r²SCAN-D4": 3.37, "B2GP-PLYP-D3(BJ)": 3.71, "CCSD(T)": 3.59}, "agreement": "They agree on its sign, and span 0.34 eV (10% of ωB97M-V's).", "of_which_eV": {"zero-point": -0.4, "spin–orbit": 0.0}}, {"ion pair": "e⁻ + c-C4H6F2 → C4H5F2⁺ (from the SMILES FC1(F)[CH]CC1) (rearranged) + H⁻ + e⁻", "eV": {"ωB97M-V": 10.58, "PBE0-D3(BJ)": 10.65, "r²SCAN-D4": 10.44, "B2GP-PLYP-D3(BJ)": 10.77, "CCSD(T)": 10.77}, "agreement": "They agree on its sign, and span 0.33 eV (3% of ωB97M-V's).", "of_which_eV": {"zero-point": -0.31, "spin–orbit": 0.0}}]}], "notes": ["In ωB97M-V the lowest dissociative ionisation here is e⁻ + c-C4H6F2 → C4H5F2⁺ (from the SMILES FC1(F)[CH]CC1) (rearranged) + H + 2 e⁻, at 11.34 eV. It's the lowest in the other methods too.", "Of the thresholds given, the lowest whose ion keeps its own bonds is e⁻ + c-C4H6F2 → C4H6F⁺ (from the SMILES F[C]1CCC1) + F + 2 e⁻, at 12.25 eV.", "In ωB97M-V the lowest dissociative attachment here is e⁻ + c-C4H6F2 → C4H6F (SMILES F[C]1CCC1) + F⁻, at 1.94 eV. It's the lowest in the other methods too."]}, "structures": [{"species": "c-C4H6F2", "spin": "singlet", "starts_relaxed": {"by the learned potential": 16, "by DFT": 2}, "in_ωB97X-D3(BJ)": {"parts": [{"part": "F", "count": 2, "distances_Å": {"C–F": 1.368}, "Hirshfeld_charge_e": -0.1}, {"part": "C", "count": 1, "Hirshfeld_charge_e": 0.12}, {"part": "CH2", "count": 1, "distances_Å": {"C–C": 1.528, "C–H": [1.089, 1.09]}, "Hirshfeld_charge_e": 0.02}, {"part": "CH2", "count": 1, "distances_Å": {"C–C": 1.553, "C–H": [1.089, 1.09]}, "Hirshfeld_charge_e": 0.03}, {"part": "CH2", "count": 1, "distances_Å": {"C–C": [1.528, 1.553], "C–H": [1.089, 1.09]}, "Hirshfeld_charge_e": 0.02}], "zero_point_energy_eV": 2.611, "atoms_Å": "F 0.000 0.000 0.000; C -0.505 -1.087 0.659; F 0.558 -1.731 1.212; C -1.441 -1.915 -0.221; C -2.629 -1.215 0.493; C -1.655 -0.716 1.595; H -1.365 -2.974 0.028; H -1.327 -1.771 -1.295; H -3.440 -1.862 0.825; H -3.040 -0.396 -0.096; H -1.702 0.332 1.890; H -1.653 -1.356 2.477"}}, {"species": "c-C4H6F2⁺", "spin": "doublet", "⟨S²⟩_in_ωB97M-V": 0.75, "starts_relaxed": {"by the learned potential": 28, "by DFT": 2}, "in_ωB97X-D3(BJ)": {"parts": [{"part": "F", "count": 2, "distances_Å": {"C–F": 1.292}, "Hirshfeld_charge_e": 0.04, "Hirshfeld_spin": 0.08}, {"part": "C", "count": 1, "Hirshfeld_charge_e": 0.27, "Hirshfeld_spin": 0.23}, {"part": "CH2", "count": 1, "distances_Å": {"C–C": 1.522, "C–H": [1.09, 1.091]}, "Hirshfeld_charge_e": 0.2, "Hirshfeld_spin": 0.16}, {"part": "CH2", "count": 1, "distances_Å": {"C–C": 1.567, "C–H": [1.087, 1.087]}, "Hirshfeld_charge_e": 0.16, "Hirshfeld_spin": 0.06}, {"part": "CH2", "count": 1, "distances_Å": {"C–C": [1.492, 1.899], "C–H": [1.089, 1.089]}, "Hirshfeld_charge_e": 0.3, "Hirshfeld_spin": 0.39}], "zero_point_energy_eV": 2.542, "atoms_Å": "F 0.000 0.000 0.000; C -0.591 -1.103 0.319; F -0.009 -1.695 1.309; C -1.310 -1.923 -0.743; C -2.801 -1.641 -0.349; C -2.399 -0.746 0.774; H -1.032 -2.970 -0.622; H -1.052 -1.524 -1.724; H -3.317 -2.545 -0.034; H -3.345 -1.139 -1.146; H -2.422 0.334 0.639; H -2.417 -1.118 1.798"}}], "run_times": ["search over shapes, conformers and spins, with the learned potential OrbMol-v2, 3 runs (11 to 12 atoms): 19 to 21 s each on 4 vCPUs (AMD EPYC).", "ωB97X-D3(BJ) relaxations of a neutral species, with its vibrations, and its single points in four functionals and with spin–orbit coupling, and its ions at that structure, its Hartree–Fock orbitals and its dipole in small fields, in PySCF, 5 runs (1 to 12 atoms): 6 to 724 s each on 4 vCPUs (AMD EPYC).", "CCSD(T) in a quadruple-zeta basis, in PySCF, 9 runs (11 to 12 atoms): 111 to 874 s each on 16 vCPUs (AMD EPYC, Intel Xeon).", "search over the ions' shapes, conformers and spins, with the learned potential OrbMol-v2, 3 runs (11 to 12 atoms): 32 to 75 s each on 4 vCPUs (AMD EPYC, Intel Xeon).", "ωB97X-D3(BJ) relaxations of a cation, with its vibrations, and its single points in four functionals and with spin–orbit coupling, in PySCF, 5 runs (1 to 12 atoms): 4 to 945 s each on 4 vCPUs (AMD EPYC).", "ωB97X-D3(BJ) relaxations of an anion, in PySCF (12 atoms): 720 s on 4 vCPUs (Intel Xeon).", "CCSD(T) in a quadruple-zeta basis, in PySCF, 5 runs (11 atoms): 78 to 577 s each on 8 vCPUs (AMD EPYC, Intel Xeon).", "ωB97X-D3(BJ) relaxations of an anion, with its vibrations, and its single points in four functionals and with spin–orbit coupling, in PySCF, 4 runs (1 to 11 atoms): 4 to 798 s each on 4 vCPUs (AMD EPYC).", "CCSD(T) in a quadruple-zeta basis, in PySCF, 6 runs (1 atoms): 4 to 8 s each on 4 vCPUs (AMD EPYC)."]}